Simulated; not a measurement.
{"formula": "Se2S", "space_group": "P1", "property": "spontaneous polarisation and its reversal", "method": {"name": "r²SCAN+rVV10, with a search for a non-polar structure from which the Berry phase could be followed, at 0 K", "program": "The DFT code, with our own scripts for that search", "known_error": "In our tests on eight crystals a second program repeated the reference's energy within about 4 meV per atom, but those references all had sound paths to their crystals, and lay less than 200 meV per atom above them."}, "notes": ["The reference was relaxed with its symmetry held, and is given with its own axes, origin and order of sites.", "Of two far references that were found, DFT was given only the one that a learned potential, PET-OMat, chose after relaxing each itself. No value here is the potential's.", "References were sought only in the crystal's primitive cell. An antipolar order that needs a larger cell wasn't tried, and could lie far lower, even below the crystal.", "The remaining notes are on the crystal's structure and ground state.", "The gap in r²SCAN+rVV10 is typically 20 to 30% too narrow, by our tests."], "caution": "Some of these results are doubtful; see the notes after them.", "values": {"spontaneous_polarisation_μC_per_cm2": null, "switching_barrier_upper_bound_meV_per_atom": null, "polar_well_depth_upper_bound_meV_per_atom": null, "ideal_switching_field_upper_bound_MV_per_cm": null, "reference_energy_above_the_crystal_meV_per_atom": 355, "reference_structure": {"space_group": "P4/mmm", "cell": {"a": 5.134, "c": 5.003}, "sites": [["Se", "1a", 0, 0, 0], ["Se", "1d", 0.5, 0.5, 0.5], ["Se", "2e", 0, 0.5, 0.5], ["S", "2f", 0, 0.5, 0]]}}, "structure": {"cell": {"a": 5.68, "b": 5.726, "c": 5.584, "alpha": 81.74, "beta": 88.68, "gamma": 78.94}, "sites": [["Se", "1a", 0, 0, 0], ["Se", "1a", 0.0288, 0.5848, 0.1151], ["Se", "1a", 0.4522, 1.001, 0.5598], ["Se", "1a", 0.631, 0.5391, 0.1909], ["S", "1a", 0.0604, 0.0471, 0.6067], ["S", "1a", 0.5773, 0.6106, 0.5678]], "relaxed_in": "r²SCAN+rVV10", "starting_structure": "a calculated one from the Alexandria database"}, "ground_state": {"method": "r²SCAN+rVV10", "program": "dft", "energy_above_hull_meV_per_atom": 59, "magnetic_order": "none"}, "notes_on_the_results": {"notes": ["No polarisation or barrier is given. The reference is a non-polar structure halfway to the reversed crystal, but it has no gap, or one under 0.15 eV, in r²SCAN+rVV10 (whose gaps are usually too narrow). Each atom is taken straight to a nearby place of its kind in the reversed copy, so routes on which a group turns far, and most on which layers slide, aren't tried.", "The reference lies so high that it says little of how firmly the crystal is polar, and no depth is given for the polar well.", "The search went on to far references, which take a large shear, or a shift of over 1.2 Å for some atom or 0.56 Å as a root mean square, but any that DFT was given couldn't be relaxed, or changed too far as it relaxed.", "The remaining notes are on the crystal's structure and ground state.", "The crystal's relaxation moved far from the starting structure.", "Another structure of this formula, one built by analogy with a form of TeSe₂, in space group C2, lies 24 meV per atom below the crystal."]}, "run_times": {"this_property": ["r²SCAN+rVV10 relaxation, 5 runs (6 atoms): from 8 s (140 k-points, 8 steps) to 20 s (288 k-points, 6 steps) on 16 vCPUs (AMD EPYC), summing to 77 s.", "The learned potential PET-OMat, screening of polarisation-switching paths (6 atoms, 2 paths): 11 s on 4 vCPUs (Intel Xeon).", "r²SCAN+rVV10 single point (6 atoms, 252 k-points): 7 s on 16 vCPUs (AMD EPYC).", "Together these used 23 vCPU-minutes."]}}